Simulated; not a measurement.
{"reaction": "BMeCl2 → BCl2 + Me", "what": "Loss of Me from dichloro(methyl)borane as a radical, in the gas", "ligands": {"Me": "methyl"}, "about": "Each species is calculated as one uncharged molecule in vacuum, in its lowest form found, whatever its form in a real solid, liquid or vapour. Molecules are chosen to fill series, and some have never been made.", "series": ["Loss of Me from MMeCl2 as a radical, in the gas", "Loss of X from BCl2X as a radical, in the gas", "Loss of Me from BMeZ2 as a radical, in the gas", "Loss of Me from BMeₙCl₃₋ₙ as a radical, in the gas"], "method": {"program": "The DFT code, in Gaussian basis sets, with all electrons and scalar relativity (X2C).", "structures": "Shapes, conformers and spins were searched with the learned potential OrbMol-v2. The lowest few of each spin were then relaxed in PBE0-D3(BJ), which also gave the harmonic vibrations. That used x2c-TZVPPall on C and H, and the energies' basis on other atoms.", "energies": "Single points on those structures, each with a search for lower electronic states, in x2c-TZVPPall (quadruple zeta from K on) with added diffuse functions, and with no counterpoise correction. Open shells are unrestricted, and so is a singlet where that lowers it. Each species has the spin that is lowest in ωB97M-V, which is the main method. ωB97M(2) is a double hybrid.", "CCSD(T)": "On restricted Hartree–Fock orbitals, in x2c-TZVPPall, plus MP2's change on going to x2c-QZVPPall with added diffuse functions. Hf to Hg instead have cc-pwCVTZ-PP and cc-pwCVQZ-PP, with core potentials. The valence is correlated, with any shells just under it, and the rest is frozen. It isn't extrapolated to a complete basis.", "thermal_terms": "An ideal gas at 1 bar, of rigid rotors with PBE0-D3(BJ)'s unscaled harmonic vibrations. The entropy of modes under about 100 cm⁻¹ is damped by Grimme's formula. Only one conformer counts, so entropies and free energies of floppy molecules are rough. All the methods share these terms, and the spin–orbit shift.", "charges_and_bond_orders": "Intrinsic charges and spin populations come from the DFT code's own form of intrinsic atomic orbitals, and bond orders are Wiberg–Mayer indices in similar orbitals.", "spin_orbit_coupling": "Only degenerate radicals' first-order lowering is counted, from their PBE0 orbitals, or for a free atom from the DFT code's built-in PBE atom."}, "check_against_measurements": "This reaction counts as unchecked, as the check had too few cases like it. On 36 measured main-group bond enthalpies (nearly all to H, halogens or alkyls, and none of them to Ga or In), ωB97M-V is off by a mean of 10 kJ/mol (3.1%), and passes the marks that were set beforehand.", "check_of_the_search": "Of 139 random reactions that were searched again, with 2.5 times the effort and other random starts, 0 of 263 species and 2 of 32 saddles came out over 4 kJ/mol lower. The largest fall in a barrier was 41 kJ/mol (13%). The reaction enthalpies moved by a mean of 0.1 kJ/mol (0.04%). That leaves out 1 whose repeat hadn't ended.", "products_less_reactants": {"enthalpy_at_298_K_kJ_per_mol": {"ωB97M-V": 452.1, "PBE0-D3(BJ)": 432.6, "r²SCAN-D4": 409.3, "ωB97M(2)": 449.0, "CCSD(T)": 437.9}, "agreement": "The 5 values agree on its sign. They span 43 kJ/mol, or 9% of ωB97M-V's.", "its_parts_kJ_per_mol": {"ωB97M-V electronic energy": 469.2, "spin–orbit shift": 0.0, "PBE0-D3(BJ) zero-point energy": -22.7, "heating to 298 K": 5.5}, "PBE0-D3(BJ)_entropy_at_298_K_J_per_mol_K": 156, "ωB97M-V_Gibbs_energy_at_1_bar_kJ_per_mol": {"298 K": 406, "500 K": 373, "700 K": 340}, "D3(BJ)_dispersion's_part_of_PBE0's_value_kJ_per_mol": 5.8}, "the_broken_bond_in_PBE0-D3(BJ)": {"ligand": "Me", "distances_Å": {"B–C": 1.551}, "bond_order": 1.04, "relaxed_force_constant_N_per_m": 396, "ligand's_intrinsic_charge_e": -0.1, "ligand's_Bader_charge_e": -0.61, "electronic_energy_to_part_the_unrelaxed_fragments_kJ_per_mol": 492, "their_relaxation_afterwards_kJ_per_mol": {"the rest": -6, "the ligand": -36}}, "ceilings_on_the_rate": {"method": "A rough ceiling, as no path was searched: the equilibrium constant, times the rate at which the two products would rejoin if every collision of hard spheres 5 Å across did so, and at most kT/h. A barrier to rejoining, a change of spin or the need to line up makes the real rate lower, perhaps by powers of ten. It's the forward rate alone, in the high-pressure limit, so a small molecule at a reactor's pressure can be far slower, and a surface far faster. The rates aren't checked against measurements, and an error of 10 kJ/mol changes one 8-fold at 300 °C. The methods share their entropies, whose error can be tenfold too, and isn't in the spread.", "200 °C": {"log10_of_the_rate_per_s": {"ωB97M-V": -31.6, "PBE0-D3(BJ)": -29.4, "r²SCAN-D4": -26.9, "ωB97M(2)": -31.3, "CCSD(T)": -30.0}, "spread_across_methods_in_powers_of_ten": 4.7, "in_ωB97M-V": {"set_by": "the products' parting", "ΔH_kJ_per_mol": 453, "log10_of_the_prefactor_of_exp(−ΔH/RT)_per_s": 18.4}}, "300 °C": {"log10_of_the_rate_per_s": {"ωB97M-V": -22.9, "PBE0-D3(BJ)": -21.1, "r²SCAN-D4": -19.0, "ωB97M(2)": -22.6, "CCSD(T)": -21.6}, "spread_across_methods_in_powers_of_ten": 3.9, "in_ωB97M-V": {"set_by": "the products' parting", "ΔH_kJ_per_mol": 453, "log10_of_the_prefactor_of_exp(−ΔH/RT)_per_s": 18.4}}, "400 °C": {"log10_of_the_rate_per_s": {"ωB97M-V": -16.8, "PBE0-D3(BJ)": -15.2, "r²SCAN-D4": -13.4, "ωB97M(2)": -16.5, "CCSD(T)": -15.6}, "spread_across_methods_in_powers_of_ten": 3.3, "in_ωB97M-V": {"set_by": "the products' parting", "ΔH_kJ_per_mol": 452, "log10_of_the_prefactor_of_exp(−ΔH/RT)_per_s": 18.3}}}, "species": [{"species": "BMeCl2", "name": "dichloro(methyl)borane", "formula": "CH3BCl2", "spin": "singlet", "starts_relaxed": {"by the learned potential": 24, "by DFT, until clearly higher": 3}, "in_PBE0-D3(BJ)": {"bonds_to_the_centre": [{"ligand": "Me", "count": 1, "distances_Å": {"B–C": 1.551}, "bond_order": 1.04, "relaxed_force_constant_N_per_m": 396, "ligand's_intrinsic_charge_e": -0.1}, {"ligand": "Cl", "count": 2, "distances_Å": {"B–Cl": 1.751}, "bond_order": 1.21, "relaxed_force_constant_N_per_m": 335, "ligand's_intrinsic_charge_e": -0.08}], "angles_degrees": {"C–B–Cl": [121], "Cl–B–Cl": [118]}, "centre's_charge_e": {"intrinsic": 0.25, "Bader": 2.04}, "dipole_moment_D": 1.44, "highest_filled_level_eV": -8.96, "orbital_gap_eV": 7.67, "zero_point_energy_kJ_per_mol": 112.8, "entropy_at_298_K_J_per_mol_K": 309, "strongest_harmonic_infrared_bands_[cm⁻¹,km/mol]": [[791, 90], [838, 14], [1038, 298], [1112, 108], [1335, 84]], "atoms_Å": "B 0.000 0.000 0.000; C -0.814 0.497 1.223; H -0.645 -0.111 2.112; H -1.878 0.406 0.973; H -0.631 1.548 1.446; Cl 0.448 1.092 -1.294; Cl 0.460 -1.682 -0.163"}}, {"species": "BCl2", "name": "boron dichloride", "formula": "BCl2", "spin": "doublet", "⟨S²⟩_in_ωB97M-V": 0.752, "starts_relaxed": {"by the learned potential": 8, "by DFT, until clearly higher": 3}, "in_PBE0-D3(BJ)": {"bonds_to_the_centre": [{"ligand": "Cl", "count": 2, "distances_Å": {"B–Cl": 1.719}, "bond_order": 1.35, "relaxed_force_constant_N_per_m": 373, "ligand's_intrinsic_charge_e": -0.01}], "angles_degrees": {"Cl–B–Cl": [125]}, "centre's_charge_e": {"intrinsic": 0.02, "Bader": 1.42}, "centre's_intrinsic_spin_population": 0.88, "dipole_moment_D": 0.28, "highest_filled_level_eV": -6.45, "orbital_gap_eV": 4.4, "zero_point_energy_kJ_per_mol": 11.9, "entropy_at_298_K_J_per_mol_K": 270, "strongest_harmonic_infrared_bands_[cm⁻¹,km/mol]": [[282, 1], [703, 19], [1008, 388]], "atoms_Å": "B 0.000 0.000 0.000; Cl -1.614 -0.338 0.486; Cl 0.955 -0.980 -1.041"}}, {"species": "Me", "name": "methyl radical", "formula": "CH3", "smiles": "[CH3]", "spin": "doublet", "⟨S²⟩_in_ωB97M-V": 0.753}], "run_times": ["search over shapes, conformers and spins, with the learned potential OrbMol-v2, 3 runs (3 to 7 atoms): 9 to 25 s each on 4 vCPUs (AMD EPYC, Intel Xeon).", "PBE0-D3(BJ) relaxations and vibrations, in the DFT code, 3 runs (3 to 7 atoms): 14 to 136 s each on 4 vCPUs (AMD EPYC, Intel Xeon).", "single points in four functionals, with PBE0's charges and bond orders, in the DFT code, 3 runs (3 to 7 atoms): 13 to 46 s each on 4 vCPUs (AMD EPYC).", "CCSD(T) in a triple-zeta basis, and MP2 in a quadruple-zeta one, in the DFT code (7 atoms): 20 s on 8 vCPUs (AMD EPYC).", "CCSD(T) in a triple-zeta basis, and MP2 in a quadruple-zeta one, in the DFT code, 2 runs (3 to 4 atoms): 4 to 8 s each on 4 vCPUs (AMD EPYC).", "PBE0-D3(BJ) single points of the two unrelaxed fragments, in the DFT code (3 atoms): 6 s on 4 vCPUs (AMD EPYC)."]}